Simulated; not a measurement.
{"formula": "Ba2Au4Ge3Si", "space_group": "P-4m2", "property": "relaxed structure and formation energy", "method": {"name": "r²SCAN", "program": "our DFT code", "known_error": "On alloys and other crystals with few anions or none in our tests, it missed measured formation enthalpies by 0.05 eV per atom and volumes by 1.5% on average. Its competing phases and elements may have used any of our builds. Put on one zero, their energies agreed within 0.13 meV per atom in nine of ten, but about one magnetic run in fifty ended in another state."}, "notes": ["A learned potential took the relaxation's first steps, and DFT finished it. No distortion of lower symmetry was looked for, except any that an order of spins or orbitals brings, so the crystal may be unstable against one.", "The values with spin–orbit coupling rest on a further run, with no atom moved. All the others leave it out. In our tests on six compounds, our DFT code and VASP differed by 0.01 eV per atom on average in the coupling's effect on the formation energy.", "The hull is built from a list of measured and predicted phases of these elements, in the same method. Most of those were relaxed by a learned potential and then loosely by DFT, which in a few left the potential's cell as it was.", "In our tests the cohesive energies of 22 transition metals missed by 0.4 eV per atom on average, and a compound carries its elements' errors in proportion.", "The states at the Fermi level are averaged over about 0.1 eV.", "A label such as Au1 counts that element's sites, in the structure's order.", "The formation energy is relative to bcc Ba, fcc Au, diamond Ge and diamond Si.", "Our list of phases has no other structure of this formula, so none was compared."], "structure": {"cell": {"a": 4.605, "c": 10.57}, "sites": [["Ba", "2g", 0, 0.5, 0.2511], ["Au", "1a", 0, 0, 0], ["Au", "1b", 0.5, 0.5, 0], ["Au", "2g", 0, 0.5, 0.6161], ["Ge", "1c", 0.5, 0.5, 0.5], ["Ge", "2g", 0, 0.5, 0.871], ["Si", "1d", 0, 0, 0.5]], "relaxed_in": "r²SCAN", "before_relaxation": {"source": "a calculated one from the Alexandria database", "space_group": "P-4m2", "cell": {"a": 4.639, "c": 10.748}, "sites": [["Ba", "2g", 0, 0.5, 0.2497], ["Au", "1a", 0, 0, 0], ["Au", "1b", 0.5, 0.5, 0], ["Au", "2g", 0, 0.5, 0.6164], ["Ge", "1c", 0.5, 0.5, 0.5], ["Ge", "2g", 0, 0.5, 0.8697], ["Si", "1d", 0, 0, 0.5]]}}, "values": {"formation_energy_eV_per_atom": -0.506, "energy_above_hull_meV_per_atom": 43, "cohesive_energy_eV_per_atom": 3.91, "band_gap_eV": 0.0, "states_at_fermi_level_per_eV_per_atom": 0.41, "unenhanced_sommerfeld_coefficient_mJ_per_K2_per_mol_of_atoms": 0.96, "density_g_per_cm3": 9.69, "volume_Å3_per_atom": 22.41, "magnetic_order": "none", "formation_energy_with_spin_orbit_eV_per_atom": -0.525, "band_gap_with_spin_orbit_eV": 0.0, "states_at_fermi_level_with_spin_orbit_per_eV_per_atom": 0.42, "dimensions_of_bonding": 3, "is_polar": false, "nearest_neighbours_Å": {"Au–Ge": 2.61, "Au–Si": 2.61, "Ba–Ge": 3.5}, "neighbours": {"Ba": "6 Ge at 3.50 Å, 2 Si at 3.50 Å and 8 Au (4 at 3.51 and 4 at 3.55 Å) [1 more Ge at 4.02 Å]", "Au1 and Au2": "4 Ge at 2.68 Å, 4 Au at 3.26 Å and 4 Ba at 3.51 Å", "Au3": "3 Ge (2 at 2.61 and 1 at 2.69 Å), 2 Si at 2.61 Å and 4 Ba at 3.55 Å", "Ge1": "4 Au at 2.61 Å, 4 Si at 3.26 Å and 4 Ba at 3.50 Å", "Ge2": "5 Au (4 at 2.68 and 1 at 2.69 Å) and 4 Ba at 3.50 Å [1 more Ba at 4.02 Å]", "Si": "4 Au at 2.61 Å, 4 Ge at 3.26 Å and 4 Ba at 3.50 Å"}, "lowest_mixture_of_other_formulas": [{"formula": "BaAu3Si", "space_group": "P4/nmm", "share_of_atoms": 0.5, "formation_energy_eV_per_atom": -0.612, "structure_is_from": "OQMD"}, {"formula": "Ba4Au3Ge20", "space_group": "Pm-3n", "share_of_atoms": 0.304, "formation_energy_eV_per_atom": -0.365, "structure_is_from": "the Materials Project"}, {"formula": "Ba2AuGe3", "space_group": "Fmmm", "share_of_atoms": 0.118, "formation_energy_eV_per_atom": -0.731, "structure_is_from": "OQMD"}, {"formula": "BaAu3Ge", "space_group": "P4/nmm", "share_of_atoms": 0.077, "formation_energy_eV_per_atom": -0.582, "structure_is_by_analogy": true}], "energy_above_that_mixture_meV_per_atom": 43}, "notes_on_the_results": {"notes": ["No lower state came from starting with parallel or opposed spins."]}, "run_times": {"relaxation_and_ground_state": ["The learned potential PET-MAD, first guess at the structure, which DFT may not use (10 atoms): 11 s on 4 vCPUs (AMD EPYC).", "Our DFT code, r²SCAN single point, 10 runs: from 14 s (10 atoms, 144 k-points, light settings) to 62 s (20 atoms, 72 k-points, spin-polarised, light settings) on 4 vCPUs (AMD EPYC), summing to 5.0 min.", "Our DFT code, r²SCAN single point (20 atoms, 72 k-points, spin-polarised, light settings): 17 s on 16 vCPUs (AMD EPYC).", "Our DFT code, r²SCAN relaxation, 2 runs (10 atoms): 16 s (192 k-points, 5 steps) and 17 s (384 k-points, 4 steps) on 16 vCPUs (AMD EPYC).", "Our DFT code, r²SCAN single point with band energies (10 atoms, 196 k-points, bands at 121 k-points): 19 s on 16 vCPUs (AMD EPYC).", "Our DFT code, r²SCAN single point with density of states (10 atoms, 147 k-points, 1,176-point k-mesh for the density of states): 13 s on 16 vCPUs (AMD EPYC).", "Our DFT code, r²SCAN+SOC single point with density of states (10 atoms, 147 k-points, 1,176-point k-mesh for the density of states): 55 s on 16 vCPUs (AMD EPYC).", "Together these used 57 vCPU-minutes."]}}